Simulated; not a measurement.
{"formula": "Ba2B6O9(OH)4", "space_group": "P2_1", "property": "the band gap in LAK, TASK, mTASK or HLE17, semilocal stand-ins for a hybrid", "method": {"name": "a meta-GGA made for gaps, starting from the crystal as relaxed in r²SCAN", "program": "VASP 6.6.1", "settings": {"functional": "TASK"}, "run_in": "TASK", "in_general": "Each meta-GGA is self-consistent on the ground state's structure and magnetic order, without spin–orbit coupling. Against measured gaps, our mean signed errors for s–p semiconductors and for insulators over 4.5 eV were: TASK +0.1 and −0.5 eV, mTASK +0.4 and +0.5, LAK −0.2 and −2.4, HLE17 −0.3 and −1.7, and r²SCAN −0.6 and −2.5. All were low for oxides with empty d shells, and TASK averaged −0.7 in oxides and fluorides. VASP gives the levels, and our own scripts find the band edges. Any check in GPAW calls Libxc through a wrapper of our own for LAK and HLE17, and makes some of its PAW files afresh."}, "structure": {"cell": {"a": 6.837, "b": 8.721, "c": 8.474, "beta": 100.68}, "sites": [["Ba", "2a", 0.1952, 0, 0.2822], ["Ba", "2a", 0.2458, 0.1397, 0.7638], ["H", "2a", 0.184, 0.8017, 0.6051], ["H", "2a", 0.3228, 0.5477, 0.7381], ["H", "2a", 0.3789, 0.8387, 0.0062], ["H", "2a", 0.4416, 0.2692, 0.2095], ["B", "2a", 0.0721, 0.3544, 0.0574], ["B", "2a", 0.0955, 0.3638, 0.3667], ["B", "2a", 0.1403, 0.6344, 0.0527], ["B", "2a", 0.355, 0.5699, 0.4089], ["B", "2a", 0.367, 0.463, 0.9636], ["B", "2a", 0.4577, 0.2935, 0.4526], ["O", "2a", 0.0083, 0.5158, 0.0344], ["O", "2a", 0.0375, 0.2944, 0.2075], ["O", "2a", 0.063, 0.7747, 0.0794], ["O", "2a", 0.0823, 0.8736, 0.5573], ["O", "2a", 0.162, 0.5273, 0.3614], ["O", "2a", 0.2507, 0.2705, 0.4657], ["O", "2a", 0.2669, 0.465, 0.7924], ["O", "2a", 0.2802, 0.337, 0.039], ["O", "2a", 0.3351, 0.6137, 0.0411], ["O", "2a", 0.4087, 0.7232, 0.4078], ["O", "2a", 0.4171, 0.9459, 0.0173], ["O", "2a", 0.4879, 0.721, 0.6908], ["O", "2a", 0.4973, 0.962, 0.5481]], "relaxed_in": "r²SCAN", "starting_structure": "a measured one from the Crystallography Open Database"}, "values": {"band_gap_in_TASK_in_eV": 8.08, "excess_of_the_least_direct_gap_over_the_band_gap_in_TASK_in_eV": 0}, "notes_on_the_results": {"notes": ["Band gap in TASK, by VASP, on the structure that r²SCAN gave: 8.08 eV, direct, at Γ.", "Band gap in r²SCAN itself, by our DFT code in the ground state: 6.06 eV, direct, at Γ."]}, "run_times": {"this_calculation": ["VASP, TASK ground state and band-edge search (50 atoms, 24 k-points): 26 min on 16 vCPUs (AMD EPYC)."]}}